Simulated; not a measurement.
{"formula": "Ca2WO5", "space_group": "P2_1/c", "property": "electric field gradients and quadrupole couplings", "method": {"name": "r²SCAN", "program": "dft", "known_error": "In our tests on 74 crystals, 83 quadrupole couplings of various elements lay typically 10% from the measured ones, and within 25% four times in five, though small ones can be far off."}, "notes": ["The gradients are for atoms at rest. Vzz is the tensor's principal value of largest size. A coupling is the size of eQVzz/h, for the isotope's tabulated quadrupole moment Q (Stone, IAEA, INDC(NDS)-0833, 2021). A site's number counts its element's sites in the structure's order.", "Spin–orbit coupling is left out, which can move the gradients at and beside W. In our tests it moved some heavy elements' by next to nothing, and Bi's in Bi₂Se₃ by over half.", "We haven't compared a gradient at W1 and W2 with measurement, so the known error doesn't cover it.", "The remaining notes are on the crystal's structure and ground state.", "In a wide-gap oxide of Ti, V, Nb, Ta, Mo or W, the gap in r²SCAN is typically 0 to 15% below the measured edge of absorption, by our tests."], "caution": "Some of these results are doubtful; see the notes after them.", "values": {"sites": {"Ca1": {"Vzz_1e21_V_per_m2": -1.76, "asymmetry": 0.26, "isotope": "43Ca", "quadrupole_coupling_size_MHz": 1.74, "highest_NQR_line_MHz": 0.369}, "Ca2": {"Vzz_1e21_V_per_m2": 1.45, "asymmetry": 0.65, "isotope": "43Ca", "quadrupole_coupling_size_MHz": 1.43, "highest_NQR_line_MHz": 0.293}, "W1": {"Vzz_1e21_V_per_m2": 44.7, "asymmetry": 0.24}, "W2": {"Vzz_1e21_V_per_m2": -37.7, "asymmetry": 0.99}, "O1": {"Vzz_1e21_V_per_m2": 2.45, "asymmetry": 0.35, "Vzz_axis": "at 81° to its shortest bond (to W)", "isotope": "17O", "quadrupole_coupling_size_MHz": 1.52, "highest_NQR_line_MHz": 0.445}, "O2": {"Vzz_1e21_V_per_m2": 2.99, "asymmetry": 0.33, "Vzz_axis": "at 87° to its shortest bond (to W)", "isotope": "17O", "quadrupole_coupling_size_MHz": 1.85, "highest_NQR_line_MHz": 0.544}, "O3": {"Vzz_1e21_V_per_m2": 4.46, "asymmetry": 0.43, "Vzz_axis": "along a", "isotope": "17O", "quadrupole_coupling_size_MHz": 2.76, "highest_NQR_line_MHz": 0.8}, "O4": {"Vzz_1e21_V_per_m2": 2.75, "asymmetry": 0.09, "Vzz_axis": "at 90° to its shortest bond (to W)", "isotope": "17O", "quadrupole_coupling_size_MHz": 1.7, "highest_NQR_line_MHz": 0.51}, "O5": {"Vzz_1e21_V_per_m2": -3.04, "asymmetry": 0.54, "Vzz_axis": "at 88° to its shortest bond (to W)", "isotope": "17O", "quadrupole_coupling_size_MHz": 1.88, "highest_NQR_line_MHz": 0.536}}}, "structure": {"cell": {"a": 7.435, "b": 5.285, "c": 11.062, "beta": 109.11}, "sites": [["Ca", "4e", 0.1542, 0.0812, 0.3137], ["Ca", "4e", 0.3406, 0.5103, 0.1292], ["W", "2a", 0, 0, 0], ["W", "2b", 0.5, 0, 0], ["O", "4e", 0.0055, 0.229, 0.6126], ["O", "4e", 0.1139, 0.7033, 0.6457], ["O", "4e", 0.2511, 0.1277, 0.0003], ["O", "4e", 0.3929, 0.6926, 0.9276], ["O", "4e", 0.4438, 0.1538, 0.8332]], "relaxed_in": "r²SCAN", "starting_structure": "a calculated one from the Materials Project"}, "ground_state": {"method": "r²SCAN", "program": "dft", "energy_above_hull_meV_per_atom": 41, "magnetic_order": "none"}, "notes_on_the_results": {"notes": ["By Löwdin's projections, O2's p orbital along the axis of Vzz holds 1.62 electrons, and the two across it 1.67 each on average; O3's p orbital along the axis of Vzz holds 1.59 electrons, and the two across it 1.70 each on average; O5's p orbital along the axis of Vzz holds 1.71 electrons, and the two across it 1.64 each on average. These counts move charge from anions to cations, so they compare only between sites with like neighbours, and to about 0.03 electron. In our tests an imbalance of under 0.2 electron followed the gradient poorly.", "Where the asymmetry is near 1, Vzz's sign and axis say little.", "The remaining notes are on the crystal's structure and ground state.", "Learned potentials relaxed some other structures of this formula and put them higher, and DFT didn't calculate them, so one may still be lower."]}, "run_times": {"this_property": ["r²SCAN single point with electric field gradients (32 atoms, 96 k-points): 12 s on 16 vCPUs (AMD EPYC).", "r²SCAN single point (32 atoms, 96 k-points): 19 s on 16 vCPUs (AMD EPYC).", "Together these used 8.3 vCPU-minutes."]}}